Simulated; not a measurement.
{"formula": "C10H18Cl4CoN2O2", "space_group": "P-1", "property": "magnetic ground state among collinear orders", "method": {"name": "r²SCAN+rVV10", "program": "dft", "known_error": "On insulators without a U in our tests, it told rightly whether a magnet has a net moment or is an antiferromagnet in 124 of 135, missed measured ordered moments by 0.4 μB on average, and gave an order to 9 of 22 that really have none. Its competing phases and elements may have used any of our builds. Put on one zero, their energies agreed within 0.13 meV per atom in nine of ten, but about one magnetic run in fifty ended in another state."}, "notes": ["The moments are spins alone, and a site's is that within a sphere whose radius is about 0.4 of its atom's shortest bond.", "A label such as Cl1 counts that element's sites, in the structure's order.", "Without a U, the gap in r²SCAN+rVV10 of a compound with moments on an open d shell can be several times too narrow."], "caution": "Some of these results are doubtful; see the notes after them.", "values": {"magnetic_order": "ferromagnetic", "kind_of_order_is_decided_in_this_method": false, "net_moment_μB_per_formula_unit": 3.0, "magnetisation_T": 0.09, "site_moments_μB": {"Co": 2.48, "Cl1": 0.07, "Cl2": 0.05, "Cl3": 0.05, "Cl4": 0.06}, "list_of_orders": [{"order": "spins opposed in all of the Co–Co pairs at 6.08 Å, all at 7.32 Å and all at 9.09 Å", "energy_meV_per_magnetic_atom": -0.4}, {"order": "spins opposed in all of the Co–Co pairs at 6.08 Å, all at 7.32 Å and none at 9.09 Å", "energy_meV_per_magnetic_atom": -0.4}, {"order": "spins opposed in none of the Co–Co pairs at 6.08 Å, all at 7.32 Å and none at 9.09 Å", "energy_meV_per_magnetic_atom": -0.3}, {"order": "spins opposed in none of the Co–Co pairs at 6.08 Å, all at 7.32 Å and all at 9.09 Å", "energy_meV_per_magnetic_atom": -0.3}, {"order": "parallel spins", "energy_meV_per_magnetic_atom": 0}]}, "structure": {"cell": {"a": 7.318, "b": 7.877, "c": 13.708, "alpha": 91.84, "beta": 96.13, "gamma": 98.69}, "sites": [["N", "2i", 0.1335, 0.2533, 0.2058], ["N", "2i", 0.1522, 0.1526, 0.407], ["H", "2i", 0.0157, -0.0034, 0.2242], ["H", "2i", 0.0285, 0.4673, 0.2612], ["H", "2i", 0.0194, 0.0871, 0.4112], ["H", "2i", 0.0587, 0.3865, 0.4358], ["H", "2i", 0.107, 0.7352, 0.7233], ["H", "2i", 0.1628, 0.3763, 0.8809], ["H", "2i", 0.2308, 0.8381, 0.8626], ["H", "2i", 0.2367, 0.0238, 0.179], ["H", "2i", 0.2237, 0.1519, 0.4759], ["H", "2i", 0.2596, 0.9381, 0.3536], ["H", "2i", 0.2674, 0.3233, 0.2103], ["H", "2i", 0.2761, 0.4058, 0.3887], ["H", "2i", 0.2857, 0.8413, 0.5338], ["H", "2i", 0.3072, 0.3557, 0.0517], ["H", "2i", 0.3208, 0.7371, 0.1857], ["H", "2i", 0.3129, 0.9657, 0.6266], ["H", "2i", 0.3734, 0.8122, 0.0311], ["H", "2i", 0.3932, 0.143, 0.3402], ["Co", "2i", 0.3612, 0.3239, 0.678], ["C", "2i", 0.0339, 0.3353, 0.2808], ["C", "2i", 0.0464, 0.2602, 0.1045], ["C", "2i", 0.0783, 0.3295, 0.9376], ["C", "2i", 0.1141, 0.7136, 0.0847], ["C", "2i", 0.136, 0.3328, 0.3821], ["C", "2i", 0.1435, 0.7904, 0.9178], ["C", "2i", 0.1547, 0.0726, 0.2321], ["C", "2i", 0.1585, 0.3173, 0.0328], ["C", "2i", 0.2243, 0.7771, 0.0128], ["C", "2i", 0.2529, 0.0703, 0.3346], ["O", "2i", 0.188, 0.69, 0.177], ["O", "2i", 0.225, 0.9202, 0.5704], ["Cl", "2i", 0.0593, 0.2818, 0.6225], ["Cl", "2i", 0.4085, 0.1062, 0.7798], ["Cl", "2i", 0.4439, 0.5775, 0.7657], ["Cl", "2i", 0.4697, 0.708, 0.448]], "relaxed_in": "r²SCAN+rVV10", "starting_structure": "a measured one from the Crystallography Open Database"}, "ground_state": {"method": "r²SCAN+rVV10", "program": "dft", "energy_above_hull_meV_per_atom": 138}, "notes_on_the_results": {"notes": ["By their coarse meshes of k-points, the list's energies can be several meV off.", "The lowest orders that were compared lie within 1 meV per magnetic atom of each other, so in this method the crystal would order only below about 10 K, if at all, unless other pairs of spins couple more strongly.", "Its volume ends 6% smaller than in the measured structure from which it began. The calculation leaves out thermal and zero-point expansion.", "The magnetic order is undecided, since the lowest states are too close to rank with confidence. One of them has opposed spins and no net moment, and the values are for another.", "No state is clearly lower than this one, of those found from 17 collinear starts. The list's distances and energies, per Co, are from rougher runs with fewer k-points, on the structure relaxed from parallel spins. With the full k-points, and relaxed only where that promised a gain, the best other state lies 0.4 meV per Co lower. That is so slight that parallel spins are shown by convention. The gap depends on the order: in r²SCAN+rVV10 and on the same k-points, another state, with opposed spins and no net moment, has a gap that is 0.06 eV wider. The list leaves out further states, from −0.2 up."]}}